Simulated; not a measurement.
{"formula": "AgInSiSe4", "space_group": "I-4", "property": "surface energy and band edges", "of": {"face": "(0 0 1)", "terminations": ["half a plane of In, with 2 Se at 1.30 Å beneath it as cut", "half a plane of In, with 2 Se at 1.30 Å beneath it as cut"]}, "method": {"name": "r²SCAN+rVV10 on a slab, with HSE06 for the band edges that are marked so", "program": "dft", "known_error": "In our tests on ten faces, ionisation energies were on average 0.4 eV off in HSE06 and 0.8 in r²SCAN, and up to 1.1 and 1.7 too low (MgO), and seven faces' affinities 0.3 and 0.4 eV off on average, and up to 0.9 and 1.2; the surface energy is untested."}, "notes": ["The band edges are the crystal's own, and leave out the face's states in the gap, which either side may hold.", "The cut leaves half of one plane on each side, and a face that ends in a whole plane can have very different values.", "The cut breaks 6.0 In–Se (2.61 Å) bonds per nm², for the two new faces together.", "The slab's two sides end in the same planes, but their atoms may lie differently, so its energy and stress are their means, and any pair of numbers has one for each.", "The slab is bare and stoichiometric. A learned potential (PET-OMat) chose its cut and starting positions, from which r²SCAN+rVV10 relaxed it, with its middle held. A reconstruction may have been missed.", "The remaining notes are on the crystal's structure and ground state.", "r²SCAN+rVV10 puts Cu's and Ag's filled d levels too high, so such a compound's gap is typically 0.6 to 1.1 eV too narrow, and can close."], "caution": "Some of these results are doubtful; see the notes after them.", "values": {"mean_surface_energy_J_per_m2": 0.74, "ionisation_energy_eV": [6.29, 6.3], "electron_affinity_eV": [4.61, 4.62], "ionisation_energy_hse06_eV": [6.69, 6.7], "electron_affinity_hse06_eV": [4.43, 4.44], "filled_surface_states_above_valence_top_eV": 0.68, "empty_surface_states_below_conduction_bottom_eV": 0.46, "mean_tensile_surface_stress_averaged_over_directions_N_per_m": 0.0, "outer_atoms_move_out_from_slab_middle_A": [{"In": -1.89}, {"In": -1.9}]}, "structure": {"cell": {"a": 5.755, "c": 10.716}, "sites": [["Ag", "2a", 0, 0, 0], ["In", "2c", 0, 0.5, 0.25], ["Si", "2b", 0, 0, 0.5], ["Se", "8g", 0.1952, 0.2497, 0.6287]], "relaxed_in": "r²SCAN+rVV10", "starting_structure": "a calculated one, made by putting other elements into a structure from the Materials Project or the Crystallography Open Database and relaxing it with the learned potential PET-OMat", "slab": {"atoms": 56, "thickness_A": 21.4, "surface_cell": {"a": 8.14, "b": 8.14, "gamma": 90.0}}}, "ground_state": {"method": "r²SCAN+rVV10", "program": "dft", "energy_above_hull_meV_per_atom": 0, "magnetic_order": "none"}, "notes_on_the_results": {"notes": ["Relaxing moves In atoms by up to 1.9 Å, so the values are of a face that has rearranged, and may no longer end as it was cut.", "Another cut of this face, which the learned potential puts about as low or lower, wasn't calculated to the end or failed a check."]}, "run_times": {"this_property": ["The learned potential PET-OMat, first guess at the structure, which DFT may not use (7 atoms): 7 s on 4 vCPUs (Intel Xeon).", "The learned potential PET-OMat, screening and relaxations of candidate slabs, 4 runs (at most 128 atoms): from 93 s (1 face) to 4.5 min (14 faces) on 16 vCPUs, summing to 9.3 min.", "r²SCAN+rVV10 single point, 25 runs: from 12 s (14 atoms, 112 k-points) to 7.3 min (84 atoms, 45 k-points, cell with vacuum) on 16 vCPUs (AMD EPYC), summing to 45 min.", "r²SCAN+rVV10 single point, 5 runs: from 10 s (7 atoms, 54 k-points) to 31 s (14 atoms, 45 k-points) on 4 vCPUs, summing to 99 s.", "r²SCAN+rVV10 relaxation in a fixed cell, 5 runs (cell with vacuum): from 35 s (42 atoms, 4 k-points, 6 steps) to 8.0 min (84 atoms, 18 k-points, 10 steps) on 16 vCPUs (AMD EPYC), summing to 16 min.", "r²SCAN+rVV10 single point with band energies, 2 runs (cell with vacuum): 2.1 min (56 atoms, 16 k-points, bands at 20 k-points) and 12 min (84 atoms, 45 k-points, bands at 17 k-points) on 16 vCPUs (AMD EPYC).", "r²SCAN+rVV10 single point with band energies (7 atoms, 4×4×4 k-mesh, bands at 1 k-point): 7 s on 4 vCPUs (AMD EPYC).", "HSE06 single point with band energies (7 atoms, 4×4×4 k-mesh, bands at 1 k-point): 17 s on 16 vCPUs (AMD EPYC).", "HSE06 single point, 2 runs (cell with vacuum): 83 s (42 atoms, 4 k-points) and 8.0 min (56 atoms, 6 k-points) on 16 vCPUs (AMD EPYC).", "r²SCAN+rVV10 single point (7 atoms, 72 k-points): 8 s on 4 vCPUs (AMD EPYC 9R45).", "Together these used 25 vCPU-hours.", "These runs were for 6 cuts of its faces together."]}}